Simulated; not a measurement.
{"formula": "V4OF11", "space_group": "P1", "property": "relaxed structure and formation energy", "method": {"name": "r²SCAN+U (U = 1 eV on V)", "program": "dft", "known_error": "On oxides and halides with a U in our tests, it missed measured formation enthalpies by 0.03 eV per atom and volumes by 1% on average. Its competing phases and elements may have used one too. Put on one zero, their energies agreed within 0.13 meV per atom in nine of ten, but about one magnetic run in fifty ended in another state."}, "notes": ["The hull is built from a list of measured and predicted phases of these elements, in the same method. Most of those were relaxed by a learned potential and then loosely by DFT, which in a few left the potential's cell as it was.", "The energies of the metals with a U, and of O₂, F₂ and Cl₂, each have a shift that is fitted to measured formation enthalpies.", "In our tests on fluorides of Cr and Co, the method favoured the metal's higher valence by about 0.2 eV per metal atom, which bears on the energy above the hull.", "A label such as V1 counts that element's sites, in the structure's order.", "The formation energy is relative to V's fitted energy, O₂'s fitted energy and F₂'s fitted energy.", "The relaxed crystal is itself among the listed phases, one from the Materials Project.", "In our tests on five chlorides and bromides, the gap in r²SCAN with a U was up to 1.5 eV too narrow. We have tested no fluoride, whose gap may be several eV too narrow.", "r²SCAN+U can choose the wrong magnetic order, or give one to a crystal that really has none."], "caution": "Some of these results are doubtful; see the notes after them.", "values": {"formation_energy_eV_per_atom": -3.114, "energy_above_hull_meV_per_atom": 2, "band_gap_eV": 1.3, "density_g_per_cm3": 3.58, "volume_Å3_per_atom": 12.44, "magnetic_order": "ferromagnetic", "kind_of_order_is_decided_in_this_method": true, "net_moment_μB_per_formula_unit": 7.0, "dimensions_of_bonding": 3, "is_polar": true, "nearest_neighbours_Å": {"V–O": 1.65, "V–F": 1.9}, "neighbours": {"V1 and V2": "6 F at 1.90 to 1.98 Å [VF₆ octahedron]", "V3": "5 F at 1.90 to 1.98 Å and 1 O at 1.96 Å [VF₅O octahedron]", "V4": "1 O at 1.65 Å and 5 F at 1.94 to 1.99 Å [VOF₅ octahedron, uneven bonds, angles 84 to 99°]", "O": "2 V at 1.65 and 1.96 Å (153° apart)", "F1, F2, F3, F4, F5, F6, F7, F8, F9, F10 and F11": "2 V at 1.90 to 1.99 Å (141 to 150° apart)"}, "shortest_distances_of_other_pairs_Å": {"V–V": 3.51}, "lowest_mixture_of_other_formulas": [{"formula": "VF3", "space_group": "R-3c", "share_of_atoms": 0.5, "formation_energy_eV_per_atom": -3.192}, {"formula": "V2OF5", "space_group": "C2", "share_of_atoms": 0.5, "formation_energy_eV_per_atom": -3.04, "structure_is_from": "the Materials Project"}], "energy_above_that_mixture_meV_per_atom": 2}, "structure": {"cell": {"a": 5.106, "b": 5.336, "c": 7.325, "alpha": 85.84, "beta": 89.45, "gamma": 89.97}, "sites": [["V", "1a", 0, 0, 0], ["V", "1a", 0.0016, 0.0005, 0.502], ["V", "1a", 0.5019, 0.5004, -0.0003], ["V", "1a", 0.5124, 0.5006, 0.4781], ["O", "1a", 0.589, 0.5004, 0.259], ["F", "1a", 0.1208, 0.0021, 0.7541], ["F", "1a", 0.19, 0.3098, 0.4484], ["F", "1a", 0.1886, 0.6907, 0.0507], ["F", "1a", 0.307, 0.8102, 0.4453], ["F", "1a", 0.3135, 0.195, 0.0575], ["F", "1a", 0.3997, 0.4986, 0.7393], ["F", "1a", 0.6859, 0.8058, 0.9397], ["F", "1a", 0.6967, 0.1936, 0.5599], ["F", "1a", 0.8086, 0.6924, 0.5577], ["F", "1a", 0.8103, 0.3082, 0.9456], ["F", "1a", 0.8816, 0.9976, 0.2482]], "relaxed_in": "r²SCAN+U (U = 1 eV on V)", "before_relaxation": {"source": "a calculated one from the Materials Project", "space_group": "P1", "cell": {"a": 5.071, "b": 5.331, "c": 7.275, "alpha": 85.44, "beta": 89.58, "gamma": 89.99}, "sites": [["V", "1a", 0, 0, 0], ["V", "1a", 0.0001, 0.0009, 0.5021], ["V", "1a", 0.5034, 0.5006, 0.0045], ["V", "1a", 0.51, 0.5009, 0.481], ["O", "1a", 0.5884, 0.5008, 0.2547], ["F", "1a", 0.1264, 0.0006, 0.754], ["F", "1a", 0.1843, 0.3136, 0.4469], ["F", "1a", 0.1848, 0.6881, 0.0539], ["F", "1a", 0.3069, 0.8137, 0.4421], ["F", "1a", 0.3157, 0.1909, 0.0587], ["F", "1a", 0.395, 0.4996, 0.7434], ["F", "1a", 0.6843, 0.8088, 0.9386], ["F", "1a", 0.6929, 0.1904, 0.5631], ["F", "1a", 0.8103, 0.6898, 0.5603], ["F", "1a", 0.8125, 0.3107, 0.9426], ["F", "1a", 0.874, 0.9998, 0.2479]]}}, "notes_on_the_results": {"notes": ["DFT reaches this structure both by itself and after a learned potential has taken the relaxation's first steps. No distortion of lower symmetry was looked for, except any that an order of spins or orbitals brings, so the crystal may be unstable against one.", "Through their 6 F, V1 and V2 each share corners with 6 V (V–F–V 141 to 150°). Through their 1 O and 5 F, V3 and V4 each share corners with 6 V (V–O/F–V 141 to 153°).", "Another structure of this formula, one from the Materials Project in space group C2, lies 2 meV per atom below the crystal, which counts as a tie, and has nearly the same volume.", "Occupations of the d shells' natural orbitals, out of 1 for each spin, with U = 1 eV on V: V1, majority 0.98, 0.97, 0.22, 0.18, 0.14 and minority 0.18, 0.16, 0.09, 0.07, 0.06; V2, majority 0.98 × 2, 0.21, 0.18, 0.13 and minority 0.18, 0.16, 0.09, 0.07 × 2; V3, majority 0.95, 0.94, 0.22, 0.20, 0.14 and minority 0.19, 0.18, 0.09, 0.07 × 2; V4, majority 0.98, 0.37, 0.35, 0.30, 0.19 and minority 0.28, 0.18 × 2, 0.17, 0.07.", "The electrons with a U may settle in several states, and this is the lowest that a search found in this cell.", "Whether the band gap is direct is left open, since the calculated cell is nearly 2 copies of a smaller one, whose bands it folds together."]}, "run_times": {"relaxation_and_ground_state": ["The learned potential PET-OMat, first guess at the structure, which DFT may not use (16 atoms): 16 s on 4 vCPUs (AMD EPYC).", "r²SCAN+U single point, 43 runs (spin-polarised): from 13 s (16 atoms, 54 k-points, light settings) to 69 s (16 atoms, 200 k-points) on 16 vCPUs, summing to 19 min.", "r²SCAN+U single point, 3 runs (16 atoms, light settings): from 13 s to 23 s (both of those: 24 k-points, spin-polarised) on 4 vCPUs (AMD EPYC), summing to 53 s.", "r²SCAN+U search for the lowest filling of the orbitals, 3 runs (16 atoms, spin-polarised, light settings): from 53 s (18 k-points) to 5.3 min (12 k-points) on 4 vCPUs (AMD EPYC), summing to 8.4 min.", "r²SCAN+U relaxation, 5 runs (spin-polarised): from 27 s (16 atoms, 36 k-points, 9 steps) to 2.4 min (32 atoms, 30 k-points, 9 steps) on 16 vCPUs (AMD EPYC), summing to 7.0 min.", "r²SCAN+U single point with band energies, 3 runs (16 atoms, 200 k-points, spin-polarised): from 34 s (bands at 15 k-points) to 40 s (bands at 134 k-points) on 16 vCPUs (AMD EPYC), summing to 1.8 min.", "Together these used 8.1 vCPU-hours."]}}